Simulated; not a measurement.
{"title": "A matched pair for the selective deposition of Ru: Ru(tmm)(CO)₃, with nPrCOOH as the inhibitor, on Ru(0001) and on SiO₂", "precursor": "Ru(tmm)(CO)₃ [tricarbonyl(trimethylenemethane)ruthenium]", "inhibitor": "nPrCOOH [butanoic acid]", "co-reactant": "H₂ [hydrogen]", "series": ["Selective deposition: Ru(tmm)(CO)₃ [tricarbonyl(trimethylenemethane)ruthenium], after each inhibitor, on two surfaces. The first is bare Ru(0001), and the second is amorphous SiO₂ with 4.1 OH per nm²"], "method": "Plane-wave PAW DFT, on periodic slabs. Learned potentials quenched any glass and proposed the poses and paths, and r²SCAN+rVV10 refined the lowest, so it gives the structures, bond lengths and charges. The other functionals' energies are single points on those structures, with hybrids only where the slab has a gap. A lower pose or path may exist, and only a few sorts of first reaction were searched. On a layer those were up to three sorts at what is left of the surface, and one attack on the inhibitor.", "known_errors": "Such calculations failed our test of whether they predict a measured selectivity. A kinetic rule, which we fixed beforehand, turned their energies into a call of growth on one surface, on the other, or with no selectivity. It was right for 22 of 50 published cases (44%), where always saying “no selectivity” is right for 25. Of the 25 selective cases it got 6 and had 3 backwards, and it called 9 of the other 25 selective. Where all the functionals agreed it was right for 19 of 38. On 24 further cases it got 11, as does that same guess. This tests the slabs, the energies and that rule together, and says nothing of any one energy's accuracy. The simpler comparisons of rates that are given here weren't tested themselves, and neither they nor the methods' agreement should be read as a forecast of whether or where a film grows. Each surface is one small, ideal patch, which is taken to stay as it is. A rate is that of the most reactive site that was found, however scarce, so a face with few such sites can seem as reactive as one with many. Steps, grain boundaries, dirt, later reactions, the precursor's decomposition in the gas and the growth of nuclei are left out, so a ratio of first steps' rates isn't a film's selectivity. This method's transition states missed our check against measurements: r²SCAN+rVV10 put 18 of 19, mostly of small molecules on silicon and metals, lower against the gas than experiments do, and was off by 0.38 eV on average (76% of their mean size, or 3.7 decades in a rate at 250 °C), and rev-vdW-DF2 by 0.30 eV (59%). A second check judged r²SCAN+rVV10's mean errors by pass marks that we fixed beforehand. Its measurements are mostly of small molecules, and its desorptions mostly of weakly bound ones, near 200 K. The 55 free-energy barriers to desorption from metals were 22% off, mostly too high, which passes, but is no better than guessing one value for all (rev-vdW-DF2 was 30% off, mostly too low, and misses). Without Au and Ag r²SCAN+rVV10's error is 32%, which would miss. The 31 on bare oxides and graphite were 18% off, which passes (rev-vdW-DF2 was 29% off, and misses). The 20 prefactors of desorption were 1.5 decades off, mostly too high, which only just passes, but is no better than guessing one value for all. The 16 free-energy barriers to a first reaction on metals were 26% off, mostly too low, which misses (rev-vdW-DF2 was 26% off, mostly too low, and misses). The 14 free-energy barriers to a layer's decomposition on metals were 51% off, mostly too high, which misses, and is no better than guessing one value for all (rev-vdW-DF2 was 50% off, and misses). The worst was four times too high, in a perfect layer that left its fragments no free site, and 3 more layers gave no value. The 10 chances that a precursor reacts at a collision were 4.2 decades off, too high in 8, which misses, and is no better than guessing one value for all (rev-vdW-DF2 was 4.0 decades off, too high in 8, and misses). About half of those references are our estimates from the dose that saturates a face, whereas the calculation is for its best site. The 12 chances that H₂ or CH₄ reacts at a collision with a metal were 1.6 decades off, too high in 12, which passes (rev-vdW-DF2 was 1.0 decades off, too high in 10, and passes). The 43 full layers' densities were 27% off, which misses. On metals the outcome was right for 42 of 43 molecules that react on heating, and 18 of 27 that leave whole, which misses. Another 5 of its slowest cases hadn't ended. No rate was checked for a precursor of Mo, Ru or Hf, on a native oxide, or for any precursor on a layer. The SiO₂ slab isn't in its lowest form. The values here count from the slab as it was prepared, unless they say otherwise.", "definitions": "Energies are electronic ones, in eV, with no zero-point term. A binding energy, a top and a reaction energy count from the surface and the molecule apart, and are negative where they lie lower. A reaction's top is its highest saddle, or what stands in for one, and its products may lie higher still. Its barrier is that top above the whole molecule's bound state, as it's given. No barrier was searched between that state and the gas or a path's start, so the desorption barrier is taken as the binding's size. A reaction's values are those of the site where its path was followed, and its product may lie lower at another. A table of the fastest reaction's rates takes each method's own fastest at each temperature. But on a layer each reaction's way in from the gas was followed too, and gives the top where it's the harder step. A layer's loss counts from the intact layer, with any co-reactant apart. It's that of one of the better-held molecules, so a weaker one may go sooner, and the last ones later. A method that has no value for it is given r²SCAN+rVV10's in the fates. Those and the uptakes are a freshly dosed layer's, before any co-reactant. A star marks what is bound to the surface, and ·H a molecule or ligand that has taken up a hydrogen.", "rates": {"about": "Rates are by transition-state theory, from each named method's energies on r²SCAN+rVV10's structures, with a value for each temperature. The spread is the range of the methods' logarithms. rev-vdW-DF2 and optB88-vdW are close kin, so their agreement shows little. Gases are ideal, with their translation, rigid rotation, symmetry number and spin. Calculated vibrations are r²SCAN+rVV10's harmonic ones, of the whole molecule and of the surface's light atoms that it engages. A small imaginary one counts as real, and any under 50 cm⁻¹ is raised to that. Estimated vibrations come from a rule of ours, which turns a gas's rigid motions into soft vibrations and is fitted to calculated ones, so their prefactors are only typical ones. On 919 calculated states, most of them outside that fit, it misses the free energy's thermal part by 12% on average (about 13-fold in a rate at 280 °C), and by far more with bulky ligands, so it's shifted to match a like calculated state where there is one. For a bulky precursor that is bonded or reacting on an insulator's layer, that shift instead comes from fits of ours to how tightly its structure is held, made on about 4,000 calculated states. With each face left out in turn, they miss those states' thermal part by 5% on average (about threefold in a rate at 250 °C). They're less sure in the most crowded states, and at a top that is no saddle. On a conductor's layer the same fits are used, and are less sure, since they were made on insulators. They're corrected there by half of their mean miss on the clean face, for that precursor or else for others. Every site is taken to cover 0.2 nm², to match the calculated one, to ignore its neighbours and to trap each molecule that strikes it while it's empty. Desorption follows from that by detailed balance. “At once” marks a constant over kT/h, about 10¹³ s⁻¹, where this theory fails and no spread is given. A reaction's rate is how fast an unreacted site is converted for good, if that were its only reaction. A product can fall back until its by-product leaves, or until a further step uses it up, which is assumed to take a second. Only the time that a site spends unreacted is counted, so a rate can exceed that step's. A layer's group that leaves as a molecule counts as lost only once it's in the gas. An H atom that splits off an arriving molecule on a metal is assumed not to return. The rate includes the wait for a molecule, so it can't exceed the collisions, and methods that all reach that limit may still differ on the barrier. Tunnelling, other conformers and a weakly bound molecule's free gliding are left out, so the spread isn't the whole error. These are single steps on an ideal face, and not rates of growth.", "celsius": [150, 250, 350], "pressures_Pa": {"precursor": 10, "inhibitor": 100, "co-reactant": 100}}, "surfaces": {"Ru(0001)": {"is": "bare Ru(0001)", "work_function_eV": {"r²SCAN+rVV10": 5.15}}, "SiO₂": {"is": "amorphous SiO₂ with 4.1 OH per nm²", "note": "This is one patch of 1.5 nm² of one glass, whose sites differ from each other and from other patches'. It has strained small rings, and hollows about 5 Å deep.", "its_form_here": "These are the values of another form of the surface, 0.02 eV below the prepared one in r²SCAN+rVV10, to which it relaxed once a molecule was taken off.", "slab's_band_edges_from_the_vacuum_eV": {"r²SCAN+rVV10": {"highest_filled": -7.92, "lowest_empty": -1.73}, "HSE06-D3(BJ)": {"highest_filled": -8.86, "lowest_empty": -1.55}}}}, "precursor_on_the_clean_surfaces": {"Ru(0001)": {"doubts": ["Some of these results are doubtful; see the notes after them."], "whole_molecule": {"held_by": "10 bonds between its C and the face's Ru, 3 bonds between its Ru and the face's Ru and 1 bond between its O and the face's Ru", "shortest_distances_Å": {"its C to the face's Ru": 2.0, "its Ru to the face's Ru": 2.66, "its O to the face's Ru": 2.19}, "its_most_stretched_bond": "Ru–C, by 61%", "bader_charge_of_the_bound_molecule_e": -1.39, "binding_energy_eV": {"r²SCAN+rVV10": -4.17, "rev-vdW-DF2": -3.54, "optB88-vdW": -3.2, "spread": "0.97 eV (23%)"}, "vibrations": "calculated", "desorption": {"log10_prefactor_per_second_at_250_C": 18.9, "log10_rate_constant_per_second": {"r²SCAN+rVV10": [-32.3, -22.5, -15.8], "rev-vdW-DF2": [-24.7, -16.3, -10.7], "optB88-vdW": [-20.7, -13.1, -8.0], "spread": [11.6, 9.4, 7.8]}}}, "fastest_reaction_by_r²SCAN+rVV10_at_250_C": {"equation": "Ru(tmm)(CO)₃ → C₇H₅O₃Ru* + H*, by C–H scission", "doubts": ["Its top is the highest structure on the lowest way through all that DFT's search calculated, and may be no true saddle.", "Some of these results are doubtful; see the notes after them."], "sort": "scission of one of its C–H bonds", "lengths_at_its_top_Å": {"C–H, parting": 1.57}, "bader_charge_of_the_gas's_atoms_at_its_end_e": -1.74, "reaction_energy_eV": {"r²SCAN+rVV10": -4.55, "rev-vdW-DF2": -3.88, "optB88-vdW": -3.49, "spread": "1.06 eV (23%)"}, "vibrations": "calculated", "log10_prefactor_per_second_at_250_C": 13.1, "notes_on_the_results": {"doubts": ["An approximate top stands in for its transition state, so its rate is rough."]}}, "other_reactions": [{"equation": "Ru(tmm)(CO)₃ → Ru(tmm)(CO)₂* + CO*", "doubts": ["Some of these results are doubtful; see the notes after them."], "r²SCAN+rVV10": {"reaction_energy_eV": -4.26}, "notes_on_the_results": {"doubts": ["At 250 °C its product mostly falls back.", "Its top has no imaginary vibration among the atoms that were moved, so it's very flat, or needs more of the face to move.", "Its reaction energy is that of a lower form of the product, to which no way was calculated."]}}], "notes_on_the_results": {"doubts": ["The bound molecule has a bond far longer than in the gas (Ru–C, by 61%), so it's only loosely called whole. Its binding, and the barriers that count from it, are those of a molecule that has already opened or partly come apart."]}}, "SiO₂": {"cell": "1.45 nm², 101 atoms before the gas, 1×1 k-points and 540 eV", "whole_molecule": {"held_by": "1 hydrogen bond between its O and the face's H", "shortest_distances_Å": {"its O to the face's H": 2.04}, "bader_charge_of_the_bound_molecule_e": 0.04, "binding_energy_eV": {"r²SCAN+rVV10": -0.86, "optB88-vdW": -1.06, "HSE06-D3(BJ)": -0.93, "ωB97M-V": -0.89}, "vibrations": "calculated", "desorption": {"log10_prefactor_per_second_at_250_C": 17.6, "log10_rate_constant_per_second": {"r²SCAN+rVV10": [8.8, 10.5, 11.6], "rev-vdW-DF2": [10.3, 11.7, 12.7], "optB88-vdW": [6.3, 8.5, 9.9], "HSE06-D3(BJ)": [7.9, 9.8, 11.0], "ωB97M-V": [8.4, 10.2, 11.4], "spread": [4.0, 3.2, 2.8]}}}, "fastest_reaction_by_r²SCAN+rVV10_at_250_C": {"equation": "O–H* + Ru(tmm)(CO)₃ → O–Ru(CO)₃(tmm·H)*", "doubts": ["Some of these results are doubtful; see the notes after them."], "sort": "addition of the face's O–H to its tmm ligand and its Ru", "lengths_at_its_top_Å": {"O–H, parting": 1.51, "H–C, forming": 1.3, "Ru–O, forming": 3.41}, "reaction_energy_eV": {"r²SCAN+rVV10": -1.23, "rev-vdW-DF2": -1.05, "optB88-vdW": -1.39, "HSE06-D3(BJ)": -1.19, "ωB97M-V": -1.33, "spread": "0.34 eV (28%)"}, "vibrations": "calculated", "log10_prefactor_per_second_at_250_C": 12.0, "notes_on_the_results": {"doubts": ["By r²SCAN+rVV10 at 250 °C its product mostly falls back, so its rate rests on the assumed further step, and would be higher if that is quicker.", "Its reaction energy is that of a lower form of the product, to which no way was calculated."]}}, "other_reactions": [{"equation": "Ru(tmm)(CO)₃ → Ru(tmm)(CO)₂* + CO", "doubts": ["Some of these results are doubtful; see the notes after them."], "r²SCAN+rVV10": {"reaction_energy_with_the_by_product_in_the_gas_eV": 0.93}, "notes_on_the_results": {"doubts": ["Its saddle is very loose, or another motion's."]}}]}}, "inhibitor_on_the_clean_surfaces": {"Ru(0001)": {"whole_molecule": {"held_by": "1 bond between its O and the face's Ru", "shortest_distances_Å": {"its O to the face's Ru": 2.14}, "its_most_stretched_bond": "O–H, by 4%", "bader_charge_of_the_bound_molecule_e": -0.05, "binding_energy_eV": {"r²SCAN+rVV10": -1.27, "rev-vdW-DF2": -1.04, "optB88-vdW": -1.12, "spread": "0.23 eV (18%)"}, "vibrations": "calculated", "desorption": {"log10_prefactor_per_second_at_250_C": 17.3, "log10_rate_constant_per_second": {"r²SCAN+rVV10": [2.9, 5.7, 7.5], "rev-vdW-DF2": [5.6, 7.9, 9.4], "optB88-vdW": [4.7, 8.8]}}}, "fastest_reaction_by_r²SCAN+rVV10_at_250_C": {"equation": "nPrCOOH → C₄H₇O₂* + H*, by C–H scission", "doubts": ["Some of these results are doubtful; see the notes after them."], "sort": "scission of one of its C–H bonds", "lengths_at_its_top_Å": {"C–H, parting": 1.44}, "bader_charge_of_the_gas's_atoms_at_its_end_e": -0.74, "reaction_energy_eV": {"r²SCAN+rVV10": -1.86, "rev-vdW-DF2": -1.42, "optB88-vdW": -1.34, "spread": "0.52 eV (28%)"}, "vibrations": "calculated", "log10_prefactor_per_second_at_250_C": 12.0, "notes_on_the_results": {"doubts": ["Its reaction energy is that of a lower form of the product, to which no way was calculated."]}}, "other_reactions": [{"equation": "nPrCOOH → C₄H₇O₂* + H*, by O–H scission", "doubts": ["Some of these results are doubtful; see the notes after them."], "r²SCAN+rVV10": {"reaction_energy_eV": -2.39}, "notes_on_the_results": {"doubts": ["Its reaction energy is that of a lower form of the product, to which no way was calculated."]}}]}, "SiO₂": {"cell": "1.45 nm², 101 atoms before the gas, 1×1 k-points and 540 eV", "whole_molecule": {"held_by": "2 hydrogen bonds between its O and the face's H and 1 hydrogen bond between its H and the face's O", "shortest_distances_Å": {"its O to the face's H": 1.76, "its H to the face's O": 1.81}, "bader_charge_of_the_bound_molecule_e": 0.03, "binding_energy_eV": {"r²SCAN+rVV10": -1.33, "rev-vdW-DF2": -1.25, "optB88-vdW": -1.48, "HSE06-D3(BJ)": -1.36, "ωB97M-V": -1.31, "spread": "0.23 eV (17%)"}, "vibrations": "calculated", "desorption": {"log10_prefactor_per_second_at_250_C": 18.6, "log10_rate_constant_per_second": {"r²SCAN+rVV10": [3.9, 6.7, 8.6], "rev-vdW-DF2": [4.9, 7.5, 9.3], "optB88-vdW": [2.1, 5.2, 7.4], "HSE06-D3(BJ)": [3.5, 6.4, 8.4], "ωB97M-V": [4.1, 6.9, 8.8], "spread": [2.8, 2.3, 1.9]}}}, "fastest_reaction_by_r²SCAN+rVV10_at_250_C": {"equation": "OH* + nPrCOOH → C₄H₇O₂* + H₂O", "sort": "condensation of its O–H with the face's O–H group", "lengths_at_its_top_Å": {"O–H, parting": 1.15, "Si–O, parting": 1.78, "H–O, forming": 1.24, "Si–O, forming": 1.83}, "reaction_energy_with_the_by_product_in_the_gas_eV": {"r²SCAN+rVV10": -0.08, "rev-vdW-DF2": -0.03, "optB88-vdW": -0.2, "HSE06-D3(BJ)": -0.11, "ωB97M-V": -0.15, "spread": "0.17 eV"}, "the_same_with_the_product_settled_to_a_lower_form_which_the_rates_do_not_use_eV": {"r²SCAN+rVV10": -0.32, "rev-vdW-DF2": -0.32, "optB88-vdW": -0.47, "HSE06-D3(BJ)": -0.39, "ωB97M-V": -0.36, "spread": "0.15 eV (47%)"}, "desorption_barrier_of_the_by_product_eV": {"r²SCAN+rVV10": 0.62, "rev-vdW-DF2": 0.61, "optB88-vdW": 0.65, "HSE06-D3(BJ)": 0.62, "ωB97M-V": 0.54, "spread": "0.11 eV (18%)"}, "vibrations": "calculated", "log10_prefactor_per_second_at_250_C": 12.6}, "other_reactions": [{"equation": "nPrCOOH → C₄H₇O₂* + H*, by O–H scission, opening one of the face's Si–O bonds", "r²SCAN+rVV10": {"reaction_energy_eV": -0.87}, "notes_on_the_results": {"doubts": ["At 250 °C its product mostly falls back."]}}]}}, "inhibitor_layers": {"Ru(0001)": {"form": "a layer of C₄H₇O₂ from nPrCOOH, held by O–Ru bonds (nPrCOOH → C₄H₇O₂* + ½ H₂)", "molecules_in_the_cell": 10, "molecules_per_nm2": 6.3, "height_Å": 6.6, "bonds_to_the_face": {"O–Ru": {"for_each_molecule": 2.0, "mean_Å": 2.09}}, "share_of_the_face_hidden_from_above": 1.0, "widest_opening_from_above_Å": 0.0, "widest_opening_with_one_missing_Å": 1.8, "energy_of_adding_the_first_eV": {"r²SCAN+rVV10": -1.7, "rev-vdW-DF2": -1.46, "optB88-vdW": -1.58, "spread": "0.24 eV (14%)"}, "loss_by_heat": {"equation": "C₄H₇O₂* → C₄H₇O* + O*", "doubts": ["An acid's layer on a metal may also decompose by C–H scission, which wasn't searched, and so may go far sooner than this.", "Some of these results are doubtful; see the notes after them."], "reaction_energy_eV": {"r²SCAN+rVV10": 1.13, "rev-vdW-DF2": 0.97, "optB88-vdW": 1.03, "spread": "0.16 eV (14%)"}, "vibrations": "calculated and estimated", "notes_on_the_results": {"doubts": ["By r²SCAN+rVV10 at 250 °C its product mostly falls back, so its rate of crossing is an upper limit on its decomposing by this path.", "In C₄H₇O₂* → C₄H₇O* + O* nothing was followed to the gas. Its products lie where the path ended, which may be far above their lowest places. So the molecule may decompose nearly as fast as it crosses that top."]}}}, "SiO₂": {"form": "a layer of C₄H₇O₂ from nPrCOOH, held by O–Si bonds, in place of some of the face's OH (nPrCOOH + OH* → C₄H₇O₂* + H₂O)", "molecules_in_the_cell": 5, "molecules_per_nm2": 3.4, "height_Å": 3.8, "bonds_to_the_face": {"O–Si": {"for_each_molecule": 1.0, "mean_Å": 1.64}}, "hydrogen_bonds": {"the face's O–H to its O": {"for_each_molecule": 0.2, "mean_Å": 1.76}}, "share_of_the_face_hidden_from_above": 0.82, "widest_opening_from_above_Å": 2.8, "widest_opening_with_one_missing_Å": 3.6, "face's_protons_left_in_the_cell": {"O–H": 1}, "energy_of_adding_the_first_eV": {"r²SCAN+rVV10": -0.29, "rev-vdW-DF2": -0.31, "optB88-vdW": -0.46, "HSE06-D3(BJ)": -0.38, "ωB97M-V": -0.34, "spread": "0.17 eV (59%)"}, "loss_by_heat": {"equation": "C₄H₇O₂* + H* → C₃H₈ + CO₂*", "doubts": ["The step C₄H₇O₂* + H* → nPrCOOH uses up a cell's 1 remaining acidic H, so by itself it can take at most 1 of its 5 molecules, and only thins the layer.", "The step C₄H₇O₂* + H* → C₃H₈ + CO₂* uses up a cell's 1 remaining acidic H, so by itself it can take at most 1 of its 5 molecules, and only thins the layer.", "Some of these results are doubtful; see the notes after them."], "reaction_energy_with_the_by_product_in_the_gas_eV": {"r²SCAN+rVV10": 1.91, "rev-vdW-DF2": 1.82, "optB88-vdW": 1.98, "HSE06-D3(BJ)": 1.92, "ωB97M-V": 1.94, "spread": "0.16 eV (8%)"}, "vibrations": "estimated", "notes_on_the_results": {"doubts": ["A stretch of its way has no located saddle, and a higher one may lie there.", "The layer is crowded, in that its weakest molecule gains 0.3 eV less than a lone one in r²SCAN+rVV10. Any one molecule's loss can relieve that, so a fast loss may only thin the layer."]}}, "loss_by_H₂": {"equation": "C₄H₇O₂* + H₂ → nPrCOOH + H*", "doubts": ["Some of these results are doubtful; see the notes after them."], "reaction_energy_with_the_by_product_in_the_gas_eV": {"r²SCAN+rVV10": 1.33, "rev-vdW-DF2": 1.16, "optB88-vdW": 1.44, "HSE06-D3(BJ)": 1.15, "ωB97M-V": 1.36, "spread": "0.29 eV (22%)"}, "vibrations": "calculated", "log10_rate_per_molecule_per_second": {"r²SCAN+rVV10": [-14.5, -11.1, -8.9], "rev-vdW-DF2": [-14.3, -11.0, -8.8], "optB88-vdW": [-15.1, -11.6, -9.3], "HSE06-D3(BJ)": [-14.5, -11.1, -8.9], "ωB97M-V": [-16.5, -12.8, -10.2], "spread": [2.2, 1.8, 1.4]}, "notes_on_the_results": {"doubts": ["Another proposed path, which might be lower, came to nothing in DFT.", "One of its bonds parts where no saddle was located, so its saddle is that of another stage.", "The layer is crowded, in that its weakest molecule gains 0.3 eV less than a lone one in r²SCAN+rVV10. Any one molecule's loss can relieve that, so a fast loss may only thin the layer."]}}}}, "precursor_on_a_full_layer": {"Ru(0001)": {"note": "These take the layer as given, though r²SCAN+rVV10 doesn't show it to stay at 350 °C.", "whole_molecule": {"held_by": "no bond or hydrogen bond, going by distances", "shortest_distances_Å": {"its O to an inhibitor's H": 2.64}, "height_of_its_Ru_above_the_undisturbed_layer's_highest_heavy_atom_Å": 3.8, "bader_charge_of_the_bound_molecule_e": -0.01, "binding_energy_eV": {"r²SCAN+rVV10": -0.35, "rev-vdW-DF2": -0.29, "optB88-vdW": -0.46, "spread": "0.17 eV (49%)"}, "vibrations": "estimated", "desorption": {"log10_rate_constant_per_second": {"r²SCAN+rVV10": ["at once", "at once", "at once"], "rev-vdW-DF2": ["at once", "at once", "at once"], "optB88-vdW": ["at once", "at once", "at once"]}}}}, "SiO₂": {"cell": "1.45 nm², with 156 atoms in the slab and its layer, 1×1 k-points and a cutoff of 540 eV", "whole_molecule": {"held_by": "no bond or hydrogen bond, going by distances", "shortest_distances_Å": {"its H to an inhibitor's O": 2.54}, "height_of_its_Ru_above_the_undisturbed_layer's_highest_heavy_atom_Å": -0.6, "bader_charge_of_the_bound_molecule_e": 0.0, "binding_energy_eV": {"r²SCAN+rVV10": -0.7, "rev-vdW-DF2": -0.63, "optB88-vdW": -0.94, "HSE06-D3(BJ)": -0.69, "ωB97M-V": -0.75, "spread": "0.31 eV (44%)"}, "vibrations": "estimated", "desorption": {"log10_prefactor_per_second_at_250_C": 17.6, "log10_rate_constant_per_second": {"r²SCAN+rVV10": [10.6, 11.9, 12.8], "rev-vdW-DF2": [12.5, "at once"], "optB88-vdW": [7.7, 9.6, 10.9], "HSE06-D3(BJ)": [10.7, 12.0, 12.9], "ωB97M-V": [9.9, 11.4, 12.4]}}}, "fastest_reaction_by_r²SCAN+rVV10_at_250_C": {"equation": "Ru(tmm)(CO)₃ → Ru(tmm)(CO)₂* + CO", "doubts": ["Some of these results are doubtful; see the notes after them."], "sort": "loss of its CO to the gas", "lengths_at_its_top_Å": {"Ru–C, parting": 3.09, "Ru–O, forming": 2.97}, "reaction_energy_with_the_by_product_in_the_gas_eV": {"r²SCAN+rVV10": 1.23, "rev-vdW-DF2": 1.36, "optB88-vdW": 0.99, "HSE06-D3(BJ)": 1.32, "ωB97M-V": 0.86, "spread": "0.50 eV (41%)"}, "desorption_barrier_of_the_by_product_eV": {"r²SCAN+rVV10": 0.21, "rev-vdW-DF2": 0.15, "optB88-vdW": 0.29, "HSE06-D3(BJ)": 0.19, "ωB97M-V": 0.24, "spread": "0.14 eV (67%)"}, "vibrations": "estimated", "log10_prefactor_per_second_at_250_C": 12.9, "notes_on_the_results": {"doubts": ["Its saddle wasn't followed down to the reactants and the products."]}}, "other_reactions": [{"equation": "O–H* + Ru(tmm)(CO)₃ → O–Ru(CO)₃(tmm·H)*", "doubts": ["Some of these results are doubtful; see the notes after them."], "r²SCAN+rVV10": {"reaction_energy_eV": 0.78}, "notes_on_the_results": {"doubts": ["At 250 °C its product mostly falls back.", "Its saddle wasn't followed down to the reactants and the products."]}}, {"equation": "[C₄H₇O₂]* + Ru(tmm)(CO)₃ → [C₄H₇O₂]Ru(tmm)(CO)₂* + CO, where the inhibitor's group is in square brackets", "doubts": ["Some of these results are doubtful; see the notes after them."], "r²SCAN+rVV10": {"reaction_energy_with_the_by_product_in_the_gas_eV": 1.09}, "notes_on_the_results": {"doubts": ["Its saddle wasn't followed down to the reactants and the products."]}}]}}, "precursor_on_a_layer_with_one_molecule_missing": {"Ru(0001)": {"note": "These take the layer as given, though r²SCAN+rVV10 doesn't show it to stay at 350 °C.", "not_searched": ["The products of scission of its Ru–CO bond didn't keep their bonds as DFT relaxed them."], "whole_molecule": {"held_by": "no bond or hydrogen bond, going by distances", "shortest_distances_Å": {"its O to an inhibitor's H": 2.55}, "height_of_its_Ru_above_the_undisturbed_layer's_highest_heavy_atom_Å": 3.5, "bader_charge_of_the_bound_molecule_e": -0.01, "binding_energy_eV": {"r²SCAN+rVV10": -0.38, "rev-vdW-DF2": -0.29, "optB88-vdW": -0.47, "spread": "0.18 eV (47%)"}, "vibrations": "estimated", "desorption": {"log10_rate_constant_per_second": {"r²SCAN+rVV10": ["at once", "at once", "at once"], "rev-vdW-DF2": ["at once", "at once", "at once"], "optB88-vdW": ["at once", "at once", "at once"]}}}}, "SiO₂": {"cell": "1.45 nm², with 145 atoms in the slab and its layer, 1×1 k-points and a cutoff of 540 eV", "whole_molecule": {"held_by": "no bond or hydrogen bond, going by distances", "shortest_distances_Å": {"its O to an inhibitor's H": 2.55}, "height_of_its_Ru_above_the_undisturbed_layer's_highest_heavy_atom_Å": -0.5, "bader_charge_of_the_bound_molecule_e": 0.0, "binding_energy_eV": {"r²SCAN+rVV10": -0.63, "rev-vdW-DF2": -0.54, "optB88-vdW": -0.8, "HSE06-D3(BJ)": -0.62, "ωB97M-V": -0.66, "spread": "0.26 eV (41%)"}, "vibrations": "estimated", "desorption": {"log10_prefactor_per_second_at_250_C": 17.6, "log10_rate_constant_per_second": {"r²SCAN+rVV10": [11.4, 12.6, "at once"], "rev-vdW-DF2": [12.4, "at once", "at once"], "optB88-vdW": [9.3, 10.9, 12.0], "HSE06-D3(BJ)": [11.5, 12.7, "at once"], "ωB97M-V": [11.0, 12.3, "at once"], "spread": [3.1, null, null]}}}, "fastest_reaction_by_r²SCAN+rVV10_at_250_C": {"equation": "O–H* + Ru(tmm)(CO)₃ → O–Ru(CO)₃(tmm·H)*", "doubts": ["Some of these results are doubtful; see the notes after them."], "sort": "addition of the face's O–H to its tmm ligand and its Ru", "lengths_at_its_top_Å": {"O–H, parting": 1.6, "H–C, forming": 1.23, "Ru–O, forming": 3.2}, "reaction_energy_eV": {"rev-vdW-DF2": -0.55, "optB88-vdW": -1.0, "HSE06-D3(BJ)": -0.66, "ωB97M-V": -0.91}, "vibrations": "calculated and estimated", "log10_prefactor_per_second_at_250_C": 12.1, "notes_on_the_results": {"doubts": ["By r²SCAN+rVV10 at 250 °C its product mostly falls back, so its rate rests on the assumed further step, and would be higher if that is quicker.", "Its saddle wasn't followed down to the reactants and the products."]}}, "other_reactions": [{"equation": "Ru(tmm)(CO)₃ → Ru(tmm)(CO)₂* + CO", "doubts": ["Some of these results are doubtful; see the notes after them."], "r²SCAN+rVV10": {"reaction_energy_with_the_by_product_in_the_gas_eV": 0.99}, "notes_on_the_results": {"doubts": ["Its saddle wasn't followed down to the reactants and the products."]}}, {"equation": "[C₄H₇O₂]* + Ru(tmm)(CO)₃ → [C₄H₇O₂]Ru(tmm)(CO)₂* + CO, where the inhibitor's group is in square brackets", "doubts": ["Some of these results are doubtful; see the notes after them."], "r²SCAN+rVV10": {"reaction_energy_with_the_by_product_in_the_gas_eV": 0.95}, "notes_on_the_results": {"doubts": ["Its saddle wasn't followed down to the reactants and the products."]}}]}}, "comparison": {"about": "These are calculated steps on ideal slabs, and no forecast of whether or where a film grows, even where the methods agree. A rule that we built on such steps called 22 of 50 published cases of selective deposition rightly (44%), where always saying “no selectivity” gets 25. What follows comes from the same states as the rates above. The precursor's uptake is how often an empty site gains it for at least a second. Where the bound molecule stays that long, every collision is assumed to count, less any that a calculated saddle before that state turns back. Otherwise it's the collisions times the chance of its likeliest reaction that leaves its central atom there. It has a range where a product can fall back or carry that atom off, or where the whole molecule, if it ignored its neighbours, would fill most sites but leaves within a second, as the further step that uses that state up takes a second or no time. Where r²SCAN+rVV10 has a by-product leave within that second, its calculated exit is the further step, and gives no range. By our own criterion the inhibitor stays where a lone molecule takes the layer's form within 100 s at 100 Pa, and then can't return to the gas within a second. A form that loses an H to a metal, or an acidic one to a bare metallic nitride's N or a metal's adsorbed O (whose hop to the metal is assumed), stays instead unless it's over 0.2 eV uphill in free energy, with that H adsorbed or gone as H₂ at 0.1 Pa, and always where we lack the H's energy. The layer is then taken to be complete, unless heat removes one of its molecules, or takes one over the top of a scission on a metal (other than a β hydrogen's), within a second, which may only thin it, and the precursor then has no rate. Nor has it where a form that wouldn't last crosses such a top, or loses one of two fragments other than H, sooner than it returns to the gas. Otherwise, where no form stays the surface is taken to be clean, though a few molecules may still break there, and where only another form does, whose layer wasn't calculated, the precursor has no rate. A layer is full by our own cut-off on what a further molecule gains, and a missing molecule's site is as it was before the inhibitor came. Further bonds, cross-links and reactions of a molecule's leftover ligands are left out, and only a few sorts of loss were searched. A form that has given off a by-product is assumed not to return, though on a hydroxylated oxide it might, by taking a neighbouring OH's proton.", "the_inhibitor's_fate": {"Ru(0001)": {"note": "These leave out a possible way of decomposing, which wasn't searched.", "r²SCAN+rVV10": ["stays", "stays", "thins or decomposes"], "rev-vdW-DF2": ["stays", "thins or decomposes", "thins or decomposes"], "optB88-vdW": ["stays", "thins or decomposes", "thins or decomposes"]}, "SiO₂": {"r²SCAN+rVV10": ["stays", "stays unless it decomposes", "stays unless it decomposes"], "rev-vdW-DF2": ["stays unless it decomposes", "stays unless it decomposes", "stays unless it decomposes"], "optB88-vdW": ["stays", "stays unless it decomposes", "stays unless it decomposes"], "HSE06-D3(BJ)": ["stays", "stays unless it decomposes", "stays unless it decomposes"], "ωB97M-V": ["stays", "stays unless it decomposes", "stays unless it decomposes"]}}, "log10_of_the_precursor's_uptake_on_Ru(0001)_over_that_on_SiO₂": {"without the inhibitor": {"r²SCAN+rVV10": [7.6, 8.0, "7.0 to 9.6"], "rev-vdW-DF2": [8.5, "7.9 to 9.6", "7.5 to 11.0"], "optB88-vdW": [4.5, "4.7 to 6.4", "4.8 to 8.3"], "spread": [4.0, 3.3, 2.7]}}, "at_250_C": {"the inhibitor": "By r²SCAN+rVV10, on Ru(0001) the inhibitor stays, and on SiO₂ it stays unless it decomposes. On Ru(0001) heat breaks up a better-held molecule of the layer in very roughly 10^1 s (C₄H₇O₂* → C₄H₇O* + O*, +1.1 eV), though its fragments lie so high, where its path ended, that they would nearly always rejoin. What that leaves can differ from the calculated gap. On Ru(0001) the layer may decompose far sooner than calculated, by a scission that wasn't searched. On Ru(0001) no rate is given for the layer's loss by H₂. On SiO₂ no path was found for a loss by heat (C₄H₇O₂* + H* → nPrCOOH), but its energy is only +1.6 eV, so heat may thin the layer. By rev-vdW-DF2 and optB88-vdW, on Ru(0001) it thins or decomposes. The film's own surface is like Ru(0001), so in this model further doses of the inhibitor would fare on the film as they do there.", "without the inhibitor": "By r²SCAN+rVV10, on Ru(0001) the precursor binds by 4.2 eV and stays, and is assumed to be taken up at every collision, which is an upper limit, as any barrier on its way in is left out. On Ru(0001) its bound state already has a bond far longer than in the gas, and so is partly reacted. On SiO₂ the precursor is taken up by reacting (O–H* + Ru(tmm)(CO)₃ → O–Ru(CO)₃(tmm·H)*), at about 10^-4 s⁻¹. Its calculated uptake is at least tenfold faster on Ru(0001) by all 3 methods."}}, "run_times": {"about": "Measured hours of all the calculations that this pair draws on, most of which other records share. A card is a GPU.", "programs": ["dft", "dft", "PET-MAD-S 1.6.0", "dft-python", "simple-dftd3 1.7"], "r²SCAN+rVV10": {"core_hours": 2063.66}, "rev-vdW-DF2": {"core_hours": 350.96}, "optB88-vdW": {"core_hours": 384.71}, "HSE06-D3(BJ)": {"core_hours": 76.71, "card_hours": 0.07}, "ωB97M-V": {"core_hours": 347.9, "card_hours": 0.16}, "searches, and other runs": {"core_hours": 1366.07, "card_hours": 0.35}}}